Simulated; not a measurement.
{"formula": "NH4(HF)7F", "space_group": "P2_1/c", "property": "band gap", "method": {"name": "HSE06, without phonons or spin–orbit coupling, but for the values that name the coupling", "program": "dft", "known_error": "In our tests on crystals of molecules or rare-gas atoms, HSE06's gap was 2 to 4.6 eV narrower than our G₀W₀'s and 3.8 narrower than one measured band gap, though 0.3 above one edge of absorption."}, "notes": ["Coordinates of k are in the reciprocal axes of the conventional cell."], "values": {"band_gap_eV": 9.98, "gap_type": "direct", "valence_top_at": "Γ", "conduction_bottom_at": "Γ", "least_direct_gap_eV": 9.98, "band_gap_with_spin_orbit_eV": 9.98}, "structure": {"cell": {"a": 6.743, "b": 7.462, "c": 13.818, "beta": 105.85}, "sites": [["N", "4e", 0.0903, 0.1107, 0.1648], ["H", "4e", 0.0193, 0.6634, 0.3047], ["H", "4e", 0.0446, 0.1736, 0.438], ["H", "4e", 0.0606, 0.522, 0.6495], ["H", "4e", 0.0895, 0.1759, 0.0996], ["H", "4e", 0.2041, 0.5789, 0.9346], ["H", "4e", 0.2321, 0.1243, 0.2148], ["H", "4e", 0.3149, 0.706, 0.2366], ["H", "4e", 0.3744, 0.0852, 0.8465], ["H", "4e", 0.3822, 0.6572, 0.5399], ["H", "4e", 0.4318, 0.0008, 0.6614], ["H", "4e", 0.4859, 0.1716, 0.5652], ["F", "4e", 0.0025, 0.2129, 0.9589], ["F", "4e", 0.0843, 0.5057, 0.8985], ["F", "4e", 0.2185, 0.7213, 0.7588], ["F", "4e", 0.2379, 0.1051, 0.8046], ["F", "4e", 0.3716, 0.6884, 0.9789], ["F", "4e", 0.3725, 0.1483, 0.6013], ["F", "4e", 0.4082, 0.5519, 0.5843], ["F", "4e", 0.4806, 0.6069, 0.2037]], "relaxed_in": "r²SCAN+rVV10", "starting_structure": "a calculated one from the Materials Project"}, "ground_state": {"method": "r²SCAN+rVV10", "program": "dft", "energy_above_hull_meV_per_atom": 1, "band_gap_eV": 8.33, "magnetic_order": "none"}, "notes_on_the_results": {"notes": ["The valence bands are as high at the zone-boundary point k = (0.5, 0, 0), to within 0.01 eV.", "Spin–orbit coupling doesn't change the gap in r²SCAN on this structure, and so is taken not to change HSE06's."]}, "run_times": {"this_property": ["HSE06 single point with band energies (80 atoms, 12 k-points, bands at 6 k-points): 36 s on 32 vCPUs (Intel Xeon).", "r²SCAN single point, 2 runs (80 atoms): 5 s (16 k-points) and 22 s (75 k-points) on 16 vCPUs.", "r²SCAN single point with band energies, 2 runs (80 atoms, 16 k-points): 29 s (bands at 67 k-points) and 36 s (bands at 27 k-points) on 16 vCPUs (Intel Xeon).", "r²SCAN+SOC single point with band energies (80 atoms, 16 k-points, with a search for the band edges over many further k-points): 54 s on 16 vCPUs (Intel Xeon).", "Together these used 58 vCPU-minutes.", "Of these, the runs added for a study of the band edges with spin–orbit coupling (methods run: r²SCAN, r²SCAN+SOC) used 39 vCPU-minutes.", "A calculation may also rest on runs that weren't added for it."]}}